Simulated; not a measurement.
{"formula": "Ti2MnGa", "space_group": "P4/mmm", "property": "magnetic moments under pressure", "method": {"name": "r²SCAN, from cells of slightly less and more volume with the shape and atoms relaxed, at 0 K", "program": "dft", "known_error": "In our tests of r²SCAN on three strongly magnetic metals, the net moment's fall with pressure was within 12% of the measured one in two of them, but three times too small in YFe₂, and in 29 crystals whose d ln m/d ln V was 1 or more, another meta-GGA found no magnetic order in half, and typically differed by a factor of two in the rest."}, "notes": ["The remaining notes are on the crystal's structure and ground state.", "r²SCAN can give a metal moments that are too large, or that the real one lacks, and can choose the wrong order."], "caution": "The crystal's structure or ground state is in some doubt; see the notes after the results.", "values": {"log_moment_slope_with_log_volume": 0.91, "hydrostatic_bulk_modulus_GPa": 103}, "structure": {"cell": {"a": 3.983, "c": 3.943}, "sites": [["Ti", "2e", 0, 0.5, 0.5], ["Mn", "1a", 0, 0, 0], ["Ga", "1c", 0.5, 0.5, 0]], "relaxed_in": "r²SCAN", "starting_structure": "a calculated one from the Alexandria database"}, "ground_state": {"method": "r²SCAN", "program": "dft", "energy_above_hull_meV_per_atom": 44, "magnetic_order": "ferrimagnetic"}, "notes_on_the_results": {"notes": ["With 2% less and more volume (steps of 0.02 in ln V), and the shape and atoms relaxed, in the same magnetic order, the pressure changes by +2.13 and −1.98 GPa, which is a bulk modulus of 103 GPa. Each 1% of volume changes a by 0.31% and c by 0.38%.", "The integral of the spin density's size, which is 1.47 μB per atom, changes by −1.86% when squeezed and by +1.78% when stretched, so d ln m/d ln V is 0.91. The net moment changes by −0.048 and +0.044 μB per formula unit.", "The remaining notes are on the crystal's structure and ground state.", "The crystal's relaxation moved far from the starting structure.", "The crystal lies 44 meV per atom above another structure of this formula, one from the Materials Project in space group F-43m."]}, "run_times": {"this_property": ["r²SCAN relaxation in a fixed cell, 7 runs (4 atoms, 3,380 k-points, spin-polarised, 1 step): 6 to 15 s each on 16 vCPUs, summing to 61 s."]}}